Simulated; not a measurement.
{"material": "amorphous SiO₂/largely crystalline HfO₂ with an oxide layer of 75% W and 25% Ge", "family": "dipole layers between amorphous silica and largely crystalline hafnia", "design": {"dopant": "W", "codopant": "Ge", "share": 25}, "added_cations_1e14_per_cm2": {"Ge": 1.81, "W": 5.44}, "method": "Learned potentials made this structure. NEP89 quenched the two films, and PET-MAD relaxed them, and then, with every mass set to 25 u, melted the middle of the stack at 5000 K, held it at 3200 K for 4.5 ps, cooled it to 1400 K in 9 ps and then to 100 K, and relaxed it. r²SCAN at 500 eV (PAW, Γ point, dipole correction) then relaxed it for up to 12 steps, towards 0.12 eV/Å. Atoms tagged 0 stayed where the potentials put them, and those tagged 2 moved as one body. The undoped stacks' and crystalline oxides' values were calculated beforehand in the DFT code, with the same PAW files. A threshold shift is the vacuum step of a blank, which is the same stack with a layer of HfO₂, less this stack's.", "check_against_measurements": "This method missed its check: for six elements, differences between mean shifts were 0.32 V off, where 0.25 was allowed and predicting no change gives 0.44. That supports a large change's direction, and not its size. The other quantities are unchecked. No measured shift was compared for Ge. No measured shift was compared for W.", "limits": "There is no silicon channel, gate metal or fixed charge, and the layer was put at the interface by hand. The potentials have no explicit long-range electrostatics. PET-MAD's energies favour large dipoles more than r²SCAN's do, so it probably exaggerates differences between layers. The slab's free faces can set its gap. The melt's height is fixed by an assumed volume for each oxide, which the added thickness mostly repeats.", "note": "This is one small glass. Its step scatters from glass to glass by 0.6 to 1.2 V, depending on the layer, so only the mean of many is a prediction. A state's shares are as the DFT code divides it among the atoms, and another division would give other shares.", "zero_of_the_shifts": "The blank only adds HfO₂ to HfO₂, which should shift nothing, yet its vacuum step lies 0.26 ± 0.05 V from that of the stack with no layer, for an unknown cause. So the zero of these shifts is unsure by about that much, and those from the blank were mostly more negative than the measured ones.", "threshold_shift_of_all_cells_V": {"mean": -0.291, "standard_error": 0.09, "cells": 120, "mean_from_the_stack_with_no_layer": -0.028}, "left_out_of_the_mean_because": "the gap was under 0.2 eV", "r2SCAN": {"vacuum_step_hafnia_less_silica_eV": -3.383, "slab_gap_eV": 0.056, "highest_filled_state_shares": {"Si": 0.04, "O": 0.96, "Hf": 0.0, "W": 0.0, "Ge": 0.0}, "lowest_empty_state_shares": {"Si": 0.0, "O": 0.37, "Hf": 0.03, "W": 0.6, "Ge": 0.0}, "threshold_shift_V": 1.361, "largest_force_left_eV_per_angstrom": 0.079, "dopants": {"Ge": {"effective_coordination_number": 4.22, "oxygen_bond_angstrom": 1.768, "share_of_its_oxygens_on_Si": 0.33, "share_of_its_oxygens_on_Hf": 0.56}, "W": {"effective_coordination_number": 5.05, "oxygen_bond_angstrom": 1.862, "share_of_its_oxygens_on_Si": 0.19, "share_of_its_oxygens_on_Hf": 0.5}}, "Si_O_Si_bridges": 42, "oxygens_on_one_Si": 12, "O_O_bonds": 0}, "structure_from_the_learned_potentials": {"cell_angstrom": [10.5, 10.5, 31.0], "elements": "Si O Si O Si O Si Si O O O Si O Si O O O Si O O O O Si O Si O O O O Si O O O O O O Si Si Si Si Si O O O O O Si O O O O O O O O O Si O O O Si Si O O O Si O Si O O Si Si O O Hf Hf O O Hf O Hf O O O O Hf Hf O Hf O Hf O O Hf O O O O O Hf O Hf O O O O Hf O O O O Hf O O Hf O O Hf Hf O O Hf O Hf Hf O Hf O O O Hf O O O Hf O O O O O O Hf Hf O O O W Ge O W O O O O W O O O O W O O O O O Ge O O O O O W W O", "tags": "010100001111110111111101100110010010111010000111100000100001010011010010121221122121122112221112211121211111221211112211122212121221221222121222111111111111111111111111111111", "positions_angstrom": [[3.743, 9.258, 7.593], [5.065, 2.121, 11.345], [0.996, 9.025, 6.752], [4.055, 6.976, 12.148], [5.669, 6.847, 7.76], [3.729, 0.395, 7.807], [1.188, 6.043, 6.432], [9.689, 3.949, 6.201], [7.43, 8.77, 13.086], [0.455, 10.312, 12.304], [5.008, 2.613, 13.866], [7.903, 10.382, 9.603], [1.3, 8.191, 10.895], [1.069, 3.41, 10.961], [6.398, 7.084, 9.185], [8.161, 6.096, 13.118], [2.938, 9.362, 17.498], [7.178, 4.858, 13.447], [0.341, 4.584, 10.174], [8.15, 8.955, 8.782], [5.662, 5.403, 13.411], [0.153, 2.128, 11.07], [3.985, 4.706, 6.554], [6.77, 0.856, 12.914], [1.515, 9.708, 18.159], [5.349, 4.508, 5.628], [6.988, 3.467, 7.462], [6.706, 9.962, 10.695], [9.436, 10.123, 19.707], [10.188, 5.199, 8.867], [9.614, 4.097, 7.828], [9.162, 0.025, 10.611], [8.946, 6.193, 9.151], [3.477, 3.138, 6.792], [2.146, 8.61, 13.36], [4.702, 2.614, 8.874], [4.345, 5.418, 12.457], [8.486, 7.616, 12.581], [4.216, 3.105, 10.367], [4.295, 1.884, 7.49], [6.042, 2.258, 12.621], [2.595, 9.152, 6.444], [4.532, 5.652, 7.804], [8.241, 4.316, 5.496], [0.747, 9.041, 8.363], [2.584, 3.047, 10.508], [0.846, 8.753, 12.379], [8.241, 7.612, 11.021], [10.054, 7.909, 12.942], [8.18, 1.117, 6.458], [0.695, 7.567, 6.085], [9.844, 1.242, 8.467], [0.072, 10.287, 6.264], [0.232, 5.026, 5.615], [1.56, 0.128, 10.072], [2.716, 5.594, 6.029], [6.854, 4.629, 6.31], [5.634, 1.477, 6.677], [7.288, 1.22, 8.868], [9.864, 4.594, 17.074], [9.772, 1.103, 6.816], [6.49, 9.863, 12.286], [5.046, 8.304, 7.257], [3.22, 8.6, 8.986], [7.125, 3.487, 12.545], [7.964, 7.463, 9.455], [6.85, 6.189, 6.82], [1.762, 9.079, 9.597], [0.929, 5.877, 8.044], [10.278, 2.436, 6.017], [0.168, 0.551, 10.84], [7.044, 1.832, 7.372], [6.004, 1.602, 16.089], [3.124, 3.01, 23.492], [3.059, 2.982, 21.31], [1.875, 6.502, 25.078], [5.979, 4.756, 25.502], [1.779, 4.907, 21.402], [2.866, 9.916, 21.418], [0.729, 4.753, 25.504], [1.876, 3.004, 25.078], [4.29, 8.327, 21.831], [8.374, 3.004, 23.492], [4.34, 4.777, 21.778], [8.883, 1.743, 16.362], [9.787, 8.252, 23.974], [7.126, 3.005, 25.078], [7.617, 7.863, 19.44], [3.365, 4.579, 18.139], [0.731, 8.253, 25.498], [4.538, 8.256, 23.974], [5.653, 10.006, 23.688], [4.266, 1.137, 21.868], [0.414, 6.582, 16.942], [3.129, 4.887, 13.429], [0.731, 1.255, 25.501], [8.373, 6.507, 23.491], [9.569, 1.177, 21.777], [9.1, 8.217, 21.823], [5.364, 8.182, 19.817], [3.172, 4.758, 25.45], [8.354, 6.481, 21.077], [0.401, 6.501, 23.688], [1.787, 1.384, 21.309], [1.67, 8.282, 21.724], [0.438, 8.477, 18.0], [8.334, 10.024, 21.397], [4.312, 10.128, 19.942], [0.404, 3.005, 23.688], [3.122, 10.004, 23.49], [5.52, 1.039, 18.399], [9.788, 4.752, 23.975], [9.524, 4.702, 21.756], [7.658, 4.33, 14.928], [0.364, 1.066, 19.852], [7.823, 10.304, 17.484], [8.423, 1.258, 25.45], [1.874, 10.003, 25.075], [8.835, 8.692, 18.159], [1.686, 9.9, 19.768], [3.66, 0.437, 15.379], [9.788, 1.255, 23.974], [5.98, 1.254, 25.503], [7.124, 6.505, 25.077], [8.402, 2.885, 21.303], [3.173, 8.255, 25.448], [2.77, 6.746, 21.475], [3.172, 1.256, 25.443], [9.711, 6.22, 19.638], [8.42, 4.756, 25.446], [4.538, 4.756, 23.975], [2.274, 3.378, 19.455], [8.423, 8.255, 25.45], [8.372, 10.006, 23.492], [0.438, 4.681, 19.939], [5.652, 3.005, 23.689], [3.123, 6.505, 23.491], [5.981, 8.257, 25.501], [6.518, 9.791, 20.638], [0.399, 10.004, 23.688], [7.2, 4.406, 20.825], [4.54, 1.255, 23.972], [7.126, 10.005, 25.079], [5.652, 6.507, 23.687], [5.122, 8.142, 17.758], [10.278, 3.381, 14.752], [3.714, 7.846, 16.573], [5.596, 5.007, 20.549], [4.523, 4.594, 11.059], [4.3, 2.002, 15.472], [3.796, 3.062, 16.888], [6.215, 6.635, 20.943], [4.842, 2.755, 20.242], [7.461, 1.758, 19.489], [5.611, 1.058, 20.331], [9.93, 2.916, 19.815], [1.941, 7.613, 16.105], [3.805, 6.052, 16.783], [4.395, 8.126, 14.906], [8.939, 3.522, 16.012], [0.935, 4.048, 12.472], [6.895, 1.444, 21.73], [5.126, 4.907, 18.904], [9.095, 7.32, 16.763], [1.514, 5.568, 18.354], [3.852, 8.346, 13.205], [3.688, 6.963, 19.741], [2.458, 2.702, 14.748], [7.478, 3.355, 17.405], [4.898, 9.576, 12.595], [0.82, 0.659, 17.906], [7.176, 1.525, 17.596], [1.572, 4.115, 14.169], [1.188, 5.402, 15.323]]}, "structure_after_r2SCAN": {"cell_angstrom": [10.5, 10.5, 31.0], "elements": "Si O Si O Si O Si Si O O O Si O Si O O O Si O O O O Si O Si O O O O Si O O O O O O Si Si Si Si Si O O O O O Si O O O O O O O O O Si O O O Si Si O O O Si O Si O O Si Si O O Hf Hf O O Hf O Hf O O O O Hf Hf O Hf O Hf O O Hf O O O O O Hf O Hf O O O O Hf O O O O Hf O O Hf O O Hf Hf O O Hf O Hf Hf O Hf O O O Hf O O O Hf O O O O O O Hf Hf O O O W Ge O W O O O O W O O O O W O O O O O Ge O O O O O W W O", "tags": "010100001111110111111101100110010010111010000111100000100001010011010010121221122121122112221112211121211111221211112211122212121221221222121222111111111111111111111111111111", "positions_angstrom": [[3.743, 9.258, 7.593], [5.203, 2.19, 11.368], [0.996, 9.025, 6.752], [4.347, 7.036, 12.085], [5.669, 6.847, 7.76], [3.729, 0.395, 7.807], [1.188, 6.043, 6.432], [9.689, 3.949, 6.201], [7.618, 8.813, 13.095], [0.666, 10.303, 12.402], [5.314, 2.635, 13.907], [8.174, 10.479, 9.52], [1.363, 8.192, 10.888], [1.174, 3.457, 10.972], [6.398, 7.084, 9.185], [8.367, 6.116, 13.168], [3.348, 9.238, 17.476], [7.401, 4.859, 13.434], [0.351, 4.542, 10.161], [8.284, 8.96, 8.792], [5.884, 5.404, 13.388], [0.35, 2.133, 11.227], [3.985, 4.706, 6.554], [6.99, 0.899, 12.886], [1.929, 9.54, 18.152], [5.349, 4.508, 5.628], [6.988, 3.467, 7.462], [6.957, 10.014, 10.672], [9.87, 9.944, 19.701], [10.188, 5.199, 8.867], [9.614, 4.097, 7.828], [9.361, 0.036, 10.657], [8.946, 6.193, 9.151], [3.477, 3.138, 6.792], [2.36, 8.534, 13.323], [4.702, 2.614, 8.874], [4.605, 5.479, 12.389], [8.633, 7.631, 12.572], [4.334, 3.144, 10.368], [4.295, 1.884, 7.49], [6.262, 2.292, 12.579], [2.595, 9.152, 6.444], [4.532, 5.652, 7.804], [8.241, 4.316, 5.496], [0.747, 9.041, 8.363], [2.706, 3.135, 10.559], [1.012, 8.73, 12.396], [8.27, 7.568, 11.036], [10.206, 7.905, 12.931], [8.18, 1.117, 6.458], [0.695, 7.567, 6.085], [9.844, 1.242, 8.467], [0.072, 10.287, 6.264], [0.232, 5.026, 5.615], [1.661, 0.128, 10.097], [2.716, 5.594, 6.029], [6.854, 4.629, 6.31], [5.634, 1.477, 6.677], [7.288, 1.22, 8.868], [10.15, 4.511, 17.014], [9.772, 1.103, 6.816], [6.717, 9.909, 12.238], [5.046, 8.304, 7.257], [3.22, 8.6, 8.986], [7.351, 3.519, 12.49], [7.982, 7.486, 9.457], [6.85, 6.189, 6.82], [1.778, 9.085, 9.582], [0.929, 5.877, 8.044], [10.278, 2.436, 6.017], [0.343, 0.558, 10.964], [7.044, 1.832, 7.372], [6.275, 1.528, 16.145], [3.633, 2.764, 23.48], [3.552, 2.807, 21.304], [2.384, 6.256, 25.067], [6.488, 4.51, 25.491], [2.255, 4.695, 21.451], [3.357, 9.67, 21.389], [1.238, 4.506, 25.493], [2.385, 2.758, 25.067], [4.807, 8.055, 21.774], [8.882, 2.757, 23.481], [4.813, 4.63, 21.788], [9.126, 1.685, 16.257], [10.296, 8.006, 23.963], [7.634, 2.758, 25.067], [8.058, 7.702, 19.379], [3.828, 4.611, 18.153], [1.24, 8.007, 25.487], [5.047, 8.01, 23.962], [6.162, 9.76, 23.677], [4.772, 0.872, 21.845], [0.754, 6.439, 16.991], [3.385, 4.967, 13.376], [1.24, 1.008, 25.49], [8.882, 6.261, 23.48], [10.096, 0.926, 21.78], [9.552, 7.97, 21.798], [5.864, 7.909, 19.73], [3.681, 4.512, 25.439], [8.792, 6.232, 21.038], [0.91, 6.254, 23.677], [2.316, 1.177, 21.295], [2.205, 8.021, 21.697], [0.826, 8.335, 18.02], [8.804, 9.789, 21.386], [4.794, 9.879, 19.926], [0.912, 2.758, 23.677], [3.631, 9.757, 23.479], [5.873, 1.031, 18.496], [10.297, 4.506, 23.964], [10.042, 4.469, 21.758], [7.893, 4.273, 14.911], [0.841, 0.86, 19.888], [8.165, 10.233, 17.473], [8.932, 1.012, 25.438], [2.383, 9.756, 25.064], [9.211, 8.633, 18.094], [2.14, 9.69, 19.766], [3.891, 0.45, 15.388], [10.297, 1.009, 23.963], [6.489, 1.008, 25.492], [7.633, 6.259, 25.066], [8.912, 2.636, 21.3], [3.682, 8.008, 25.437], [3.322, 6.484, 21.452], [3.681, 1.01, 25.432], [10.121, 5.952, 19.604], [8.928, 4.509, 25.435], [5.047, 4.51, 23.964], [2.835, 3.267, 19.482], [8.932, 8.009, 25.439], [8.881, 9.76, 23.482], [0.917, 4.477, 19.97], [6.161, 2.759, 23.678], [3.632, 6.259, 23.48], [6.49, 8.011, 25.49], [6.99, 9.576, 20.58], [0.908, 9.757, 23.677], [7.723, 4.174, 20.926], [5.049, 1.008, 23.961], [7.635, 9.759, 25.068], [6.161, 6.26, 23.676], [5.536, 8.001, 17.71], [10.551, 3.342, 14.669], [4.104, 7.749, 16.511], [6.082, 4.595, 20.513], [4.718, 4.641, 11.007], [4.593, 1.99, 15.482], [4.063, 3.061, 16.863], [6.682, 6.314, 20.798], [5.484, 2.659, 20.5], [7.908, 1.585, 19.488], [6.091, 0.814, 20.359], [10.437, 2.706, 19.82], [2.341, 7.444, 16.151], [4.285, 5.948, 16.7], [4.688, 8.123, 14.828], [9.246, 3.466, 15.902], [1.119, 4.184, 12.459], [7.452, 1.138, 21.744], [5.649, 4.592, 18.848], [9.479, 7.249, 16.73], [1.9, 5.425, 18.38], [4.082, 8.393, 13.139], [4.159, 6.61, 19.642], [2.761, 2.714, 14.647], [7.842, 3.267, 17.463], [5.107, 9.65, 12.566], [1.233, 0.492, 17.93], [7.526, 1.48, 17.587], [1.887, 4.139, 14.098], [1.487, 5.324, 15.347]]}, "run_times": ["melt and quench of 2 cells with the learned potential PET-MAD, 64 runs (174 atoms): 2,269 to 6,109 s each on 4 vCPUs (AMD EPYC, Intel Xeon).", "r²SCAN relaxation, 127 runs (174 atoms): 127 to 1,361 s each on 16 vCPUs (AMD EPYC, Intel Xeon).", "HSE06 single point, 4 runs (174 atoms): 421 to 807 s each on 16 vCPUs (AMD EPYC, Intel Xeon)."]}